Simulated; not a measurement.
{"formula": "Lu2MgS4", "space_group": "Fd-3m", "property": "phonon spectrum", "method": {"name": "harmonic phonons by finite displacements in r²SCAN", "program": "The DFT code for the forces and phonopy 4.13 for the interpolation, with our own scripts for the force constants and sums", "known_error": "In our tests of r²SCAN on insulators without moments, the highest optical frequency at Γ, without any longitudinal shift, was typically 1.3% from the measured one (91 crystals) and the entropy at 298 K 1.2% (62), with nine in ten within about 6 and 4%, but one soft polar mode was 30% too low."}, "notes": ["The force constants are from frozen waves at 3 distinct wavevectors, on a superlattice that is at least 15 Å across.", "The LO–TO splitting is from Born charges and ε∞ found by perturbation theory with r²SCAN.", "The optical frequencies at Γ are without the shift of the longitudinal modes.", "The sums over the modes are given whether or not the crystal survives to each temperature, and leave out anharmonicity and thermal expansion.", "An instability between the calculated wavevectors could be missed, as could a weak one to a uniform strain.", "The Debye temperature is that of a Debye spectrum with the same mean frequency, and can lie far from the usual one, which rests on the sound waves.", "The dispersion's lines are in the reciprocal axes of the conventional cell, and run from Γ up to the wave that doubles the primitive cell. A point with * is interpolated, which is least sure for the lowest branches, and can make a real mode imaginary. At ζ = 0 the longitudinal modes have their shift for that direction.", "The remaining notes are on the crystal's structure and ground state.", "The gap in r²SCAN is typically 20 to 30% too narrow, by our tests."], "caution": "The crystal's structure or ground state is in some doubt; see the notes after the results.", "structure": {"origin_choice": 2, "cell": {"a": 10.95}, "sites": [["Lu", "16c", 0, 0, 0], ["Mg", "8b", 0.375, 0.375, 0.375], ["S", "32e", 0.2443, 0.2443, 0.2443]], "relaxed_in": "r²SCAN", "starting_structure": "a measured one from the Crystallography Open Database"}, "values": {"has_imaginary_modes": false, "highest_frequency_cm-1": 374, "optical_frequencies_at_gamma_cm-1": [53, 53, 53, 86, 86, 96, 96, 96, 165, 189, 189, 189, 190, 190, 190, 209, 209, 209, 210, 210, 210, 215, 215, 226, 226, 226, 250, 250, 271, 271, 271, 309, 309, 309, 324, 327, 327, 327, 346], "highest_longitudinal_frequency_at_gamma_cm-1": 369, "frequencies_at_zone_boundary_cm-1": {"L": [42, 42, 49, 65, 65, 77, 77, 97, 99, 99, 108, 128, 193, 193, 197, 197, 202, 202, 203, 203, 208, 210, 210, 217, 224, 224, 225, 225, 252, 252, 261, 266, 266, 268, 313, 313, 320, 320, 320, 330, 343, 374], "X": [50, 50, 66, 66, 74, 74, 89, 89, 93, 93, 127, 127, 183, 183, 197, 197, 200, 200, 210, 210, 213, 213, 223, 223, 224, 224, 231, 231, 236, 236, 266, 266, 272, 272, 314, 314, 316, 316, 321, 321, 362, 362]}, "dispersion_cm-1": {"(ζ, 0, 0)": {"ζ = 0": [0, 0, 0, 53, 53, 53, 86, 86, 96, 96, 96, 165, 189, 189, 189, 190, 190, 209, 209, 209, 210, 210, 210, 215, 215, 223, 226, 226, 244, 250, 250, 271, 271, 271, 309, 309, 324, 327, 327, 327, 346, 369], "ζ = 1/2*": [38, 38, 56, 56, 60, 62, 82, 84, 97, 97, 108, 147, 183, 183, 195, 195, 202, 208, 209, 210, 213, 213, 216, 216, 220, 221, 221, 222, 246, 247, 252, 267, 273, 273, 312, 312, 317, 322, 322, 338, 342, 370], "ζ = 1": [50, 50, 66, 66, 74, 74, 89, 89, 93, 93, 127, 127, 183, 183, 197, 197, 200, 200, 210, 210, 213, 213, 223, 223, 224, 224, 231, 231, 236, 236, 266, 266, 272, 272, 314, 314, 316, 316, 321, 321, 362, 362]}, "(ζ, ζ, 0)": {"ζ = 0": [0, 0, 0, 53, 53, 53, 86, 86, 96, 96, 96, 165, 189, 189, 189, 190, 190, 209, 209, 209, 210, 210, 210, 215, 215, 223, 226, 226, 244, 250, 250, 271, 271, 271, 309, 309, 324, 327, 327, 327, 346, 369], "ζ = 1/2*": [40, 55, 57, 59, 63, 77, 79, 89, 97, 101, 109, 131, 192, 192, 195, 198, 199, 204, 205, 210, 212, 213, 213, 217, 218, 221, 225, 227, 245, 249, 262, 265, 267, 275, 312, 312, 317, 321, 321, 335, 346, 369], "ζ = 1": [50, 50, 66, 66, 74, 74, 89, 89, 93, 93, 127, 127, 183, 183, 197, 197, 200, 200, 210, 210, 213, 213, 223, 223, 224, 224, 231, 231, 236, 236, 266, 266, 272, 272, 314, 314, 316, 316, 321, 321, 362, 362]}, "(ζ, ζ, ζ)": {"ζ = 0": [0, 0, 0, 53, 53, 53, 86, 86, 96, 96, 96, 165, 189, 189, 189, 190, 190, 209, 209, 209, 210, 210, 210, 215, 215, 223, 226, 226, 244, 250, 250, 271, 271, 271, 309, 309, 324, 327, 327, 327, 346, 369], "ζ = 1/4*": [28, 28, 51, 59, 59, 61, 82, 82, 98, 98, 105, 147, 189, 189, 193, 193, 195, 205, 208, 208, 214, 215, 215, 217, 217, 217, 223, 223, 249, 249, 252, 270, 270, 271, 311, 311, 318, 324, 324, 334, 342, 372], "ζ = 1/2": [42, 42, 49, 65, 65, 77, 77, 97, 99, 99, 108, 128, 193, 193, 197, 197, 202, 202, 203, 203, 208, 210, 210, 217, 224, 224, 225, 225, 252, 252, 261, 266, 266, 268, 313, 313, 320, 320, 320, 330, 343, 374]}}, "density_of_states": {"bin_width_cm-1": 20, "percent_of_modes": [0, 1, 6, 8, 7, 4, 2, 0, 0, 10, 21, 8, 5, 9, 0, 9, 5, 2, 2]}, "mean_frequency_cm-1": 202, "mean_frequency_by_element_cm-1": {"Lu": 104, "Mg": 240, "S": 242}, "debye_temperature_of_the_mean_frequency_K": 388, "widest_gap_cm-1": 34, "branch_groups": [{"branches": 12, "range_cm-1": [0, 165], "kinetic_energy_percent": {"Lu": 83, "S": 13}}, {"branches": 22, "range_cm-1": [183, 275], "kinetic_energy_percent": {"S": 76, "Mg": 16}}, {"branches": 8, "range_cm-1": [309, 374], "kinetic_energy_percent": {"S": 73, "Mg": 26}}], "zero_point_energy_meV_per_atom": 37.6, "vibrational_free_energy_meV_per_atom": {"50 K": 37, "100 K": 34, "200 K": 17, "298 K": -9, "600 K": -133, "1000 K": -355}, "vibrational_entropy_J_per_K_mol_atoms": {"50 K": 3.3, "100 K": 9.7, "200 K": 21.6, "298 K": 30.3, "600 K": 46.9, "1000 K": 59.4}, "isochoric_heat_capacity_J_per_K_mol_atoms": {"50 K": 5.7, "100 K": 13.3, "200 K": 20.5, "298 K": 22.8, "600 K": 24.4, "1000 K": 24.7}, "isochoric_specific_heat_at_298_K_J_per_g_K": 0.317, "mean_on_site_force_constant_N_per_m": {"Lu": 149, "Mg": 90, "S": 119}, "rms_displacement_along_one_axis_at_298_K_Å": {"Lu": 0.092, "Mg": 0.1, "S": 0.092}, "rms_displacement_along_one_axis_at_0_K_Å": {"Lu": 0.035, "Mg": 0.058, "S": 0.051}}, "ground_state": {"method": "r²SCAN", "program": "dft", "energy_above_hull_meV_per_atom": 0, "magnetic_order": "none"}, "notes_on_the_results": {"notes": ["The zone's boundary is listed only where a wave doubles the cell. The softest mode there has 78% of its kinetic energy on Lu and 20% on S, and moves the atoms mostly across the wavevector.", "The remaining notes are on the crystal's structure and ground state.", "Learned potentials relaxed some other structures of this formula and put them higher, and DFT didn't calculate them, so one may still be lower."]}, "run_times": {"this_property": ["r²SCAN single point, 5 runs (14 atoms, 4×4×4 k-mesh): 12 to 40 s each on 4 vCPUs (AMD EPYC), summing to 2.5 min.", "r²SCAN single point, 10 runs (28 atoms, 32 k-points): 19 to 25 s each on 16 vCPUs (AMD EPYC), summing to 3.6 min.", "r²SCAN DFPT permittivity and Born charges with their ground state (14 atoms, 4×4×4 k-mesh, further k-points of its own for the field's response): 13 s on 16 vCPUs (AMD EPYC).", "phonopy, phonon spectrum and thermal properties from given force constants (14 atoms): 4 s on 4 vCPUs (Intel Xeon).", "phonopy, phonon density of states from given force constants (14 atoms): 3 s on 4 vCPUs (Intel Xeon).", "phonopy, phonon dispersion from given force constants (14 atoms): 2 s on 4 vCPUs (Intel Xeon).", "Together these used 71 vCPU-minutes."]}}